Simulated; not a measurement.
{"formula": "Fr2CrAs2", "space_group": "Ibam", "property": "orbital make-up of the electronic states", "method": {"name": "r²SCAN+rVV10, with Löwdin's projections of the states", "program": "our DFT code", "known_error": "In our tests on 61 crystals, our DFT code and VASP agreed within 0.05 eV on a centre and 1 point on a share nine times in ten, but another choice of orbitals often changes a share by 10 to 60% of itself, and typically moves a centre by 0.1 eV, or by 0.3 for an early metal's d and 0.7 for a metal's p."}, "notes": ["Our DFT code projects the states on free atoms' orbitals, made orthogonal by Löwdin's method, and our own script averages over energy, so counts and shares are approximate.", "A shell's centre is the mean energy of the middle 80% of its filled states, over all its element's atoms, and its marks are the means around their 10% and 90% points. Its count includes its share of the bonds, so a formally empty shell has one too.", "Energies are from the Fermi level, and states are counted down to −17 eV. A shell may have gaps between its marks, so its centre is a mean and needn't be a level. Weight in a distant band can pull a mark far out, and the centre too.", "Densities of states are of both spins, and are converged to about 5%, except beside narrow peaks and in dips. Those at the Fermi level are averaged over about 0.1 eV, so beside a steep edge they take in its tail.", "The empty d shell of Fr isn't projected on, though those of Ca, Sr and Ba are. So the other atoms' figures take in part of that weight, and can read up to about a fifth higher than they would beside one of those three.", "The rest of the states lies in shells that aren't named, such as most elements' outer s, or in no orbital, as between the atoms. Most metals' empty p shells aren't projected on, so their neighbours' counts and shares take in part of that weight.", "The values leave out spin–orbit coupling.", "The remaining notes are on the crystal's structure and ground state.", "Nearly all the compounds of Fr from which the hull is built are copies of like elements' compounds, so a missing competing phase is likelier than usual.", "r²SCAN puts the magnetic metals Cr, Fe and Co too low in energy beside many of their compounds, so one that has been made can seem unstable, most of all where that element is among its competing phases.", "r²SCAN+rVV10 can give a metal moments that are too large, or that the real one lacks, and can choose the wrong order."], "values": {"filled_shells": {"Cr 3d": {"electrons_per_atom": 4.9, "centre_eV": -2.26, "lower_mark_eV": -4.1, "upper_mark_eV": -1.0}, "As 4s": {"electrons_per_atom": 1.7, "centre_eV": -10.45, "lower_mark_eV": -11.2, "upper_mark_eV": -7.9}, "As 4p": {"electrons_per_atom": 4.1, "centre_eV": -2.2, "lower_mark_eV": -3.6, "upper_mark_eV": -1.0}}, "states_at_the_fermi_level_per_eV_per_atom": 0.67, "mean_states_per_eV_per_atom_in_ranges_from_the_fermi_level": {"−1.5 to 0 eV": 0.36, "−0.3 to 0 eV": 0.5, "0 to 0.3 eV": 0.61, "0 to 1.5 eV": 0.49}, "shares_at_the_fermi_level_percent": {"As 4p": 60, "Cr 3d": 29, "the rest": 11}, "states_at_the_fermi_level_per_eV_per_atom_of_its_element": {"Cr 3d": 0.96, "As 4s": 0.005, "As 4p": 1.01}}, "structure": {"cell": {"a": 7.741, "b": 14.537, "c": 6.531}, "sites": [["Fr", "8j", 0.1538, 0.345, 0], ["Cr", "4a", 0, 0, 0.25], ["As", "8j", 0.1624, 0.0867, 0]], "relaxed_in": "r²SCAN+rVV10", "starting_structure": "a guess, made by putting other elements into another crystal's structure, with its cell estimated from like compounds, by learned potentials and a fit to DFT's volumes"}, "ground_state": {"method": "r²SCAN+rVV10", "program": "our DFT code", "energy_above_hull_meV_per_atom": 23, "magnetic_order": "ferromagnetic"}, "notes_on_the_results": {"notes": ["Within 1.5 eV of the Fermi level the density of states, per eV and atom and averaged over about 0.1 eV, is highest (1.45) at the lower end of that range. Within 1.5 eV of the Fermi level it is lowest (0.081) at −0.45 eV."]}, "run_times": {"this_property": ["Our DFT code, r²SCAN+rVV10 single point with density of states (10 atoms, 6×6×6 k-mesh, 11×11×11 k-mesh for the density of states, spin-polarised): 4.5 min on 16 vCPUs (Intel Xeon)."]}}